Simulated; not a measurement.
{"formula": "Ba4MgAg", "space_group": "P4/mmm", "property": "orbital make-up of the electronic states", "method": {"name": "r²SCAN, with Löwdin's projections of the states", "program": "our DFT code", "known_error": "In our tests on 61 crystals, our DFT code and VASP agreed within 0.05 eV on a centre and 1 point on a share nine times in ten, but another choice of orbitals often changes a share by 10 to 60% of itself, and typically moves a centre by 0.1 eV, or by 0.3 for an early metal's d and 0.7 for a metal's p."}, "notes": ["Our DFT code projects the states on free atoms' orbitals, made orthogonal by Löwdin's method, and our own script averages over energy, so counts and shares are approximate.", "A shell's centre is the mean energy of the middle 80% of its filled states, over all its element's atoms, and its marks are the means around their 10% and 90% points. Its count includes its share of the bonds, so a formally empty shell has one too.", "Energies are from the Fermi level, and states are counted down to −12 eV, or −17 for Ba 5p. A shell may have gaps between its marks, so its centre is a mean and needn't be a level. Weight in a distant band can pull a mark far out, and the centre too.", "Densities of states are of both spins, and are converged to about 5%, except beside narrow peaks and in dips. Those at the Fermi level are averaged over about 0.1 eV, so beside a steep edge they take in its tail.", "The rest of the states lies in shells that aren't named, such as most elements' outer s, or in no orbital, as between the atoms. Most metals' empty p shells aren't projected on, so their neighbours' counts and shares take in part of that weight.", "The empty d shell of Ba is projected on for the shares, and not for the counts.", "The d shell of Ba is wide enough to take in part of the neighbours' states, so its weight at the Fermi level can be too high.", "These states are calculated without spin–orbit coupling, which would split Ba 5p.", "The remaining notes are on the crystal's structure and ground state.", "r²SCAN can give a metal moments that are too large, or that the real one lacks, and can choose the wrong order."], "caution": "The crystal's structure or ground state is in some doubt; see the notes after the results.", "values": {"filled_shells": {"Ba 5p": {"electrons_per_atom": 6.0, "centre_eV": -14.54, "lower_mark_eV": -14.8, "upper_mark_eV": -14.3}, "Ag 4d": {"electrons_per_atom": 9.9, "centre_eV": -4.74, "lower_mark_eV": -4.8, "upper_mark_eV": -4.6}}, "states_at_the_fermi_level_per_eV_per_atom": 0.86, "mean_states_per_eV_per_atom_in_ranges_from_the_fermi_level": {"−1.5 to 0 eV": 0.74, "−0.3 to 0 eV": 1.03, "0 to 0.3 eV": 0.87, "0 to 1.5 eV": 1.29}, "shares_at_the_fermi_level_percent": {"Ba 5d": 73, "Ag 4d": 1, "the rest": 26}, "states_at_the_fermi_level_per_eV_per_atom_of_its_element": {"Ba 5d": 0.94, "Ag 4d": 0.03}}, "structure": {"cell": {"a": 4.221, "c": 15.978}, "sites": [["Ba", "2g", 0, 0, 0.3788], ["Ba", "2h", 0.5, 0.5, 0.1411], ["Mg", "1a", 0, 0, 0], ["Ag", "1d", 0.5, 0.5, 0.5]], "relaxed_in": "r²SCAN", "starting_structure": "a calculated one from the Alexandria database"}, "ground_state": {"method": "r²SCAN", "program": "our DFT code", "energy_above_hull_meV_per_atom": 12, "magnetic_order": "ferromagnetic", "kind_of_order_is_decided_in_this_method": false}, "notes_on_the_results": {"notes": ["Within 1.5 eV of the Fermi level the density of states, per eV and atom and averaged over about 0.1 eV, is highest (1.80) at +1.35 eV. Within 1.5 eV of the Fermi level it is lowest (0.14) at the lower end of that range.", "The remaining notes are on the crystal's structure and ground state.", "The magnetic order is undecided, since no order with opposed spins was tried."]}, "run_times": {"this_property": ["Our DFT code, r²SCAN single point with density of states, 4 runs (6 atoms, 1,280-point k-mesh for the density of states, spin-polarised): from 61 s (676 k-points) to 2.2 min (243 k-points) on 16 vCPUs (AMD EPYC), summing to 6.5 min.", "Of these, the runs added for the analysis of the shells (methods run: r²SCAN) used 52 vCPU-minutes.", "Of these, the runs added for the analysis of the Fermi level (methods run: r²SCAN) used 52 vCPU-minutes.", "A calculation may also rest on runs that weren't added for it."]}}